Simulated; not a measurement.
{"series": "The resistance of the Σ51 (1 1 10)[1-10] symmetric tilt boundary in cubic conductors", "what_changes": "the conductor, and with it any crystal structure and the boundary's lowest form, such as which element lies on its plane", "about": "These values are gathered from the members' own records, and the series may have further members that aren't given here. A pair of members is compared in the methods that have both. The methods disagree on it if two put it in opposite orders, each by more than any stated margin, and it's otherwise too close to tell if one is within that margin. Signs are counted likewise. A percentage is null where the mean size is within the margin. Agreement between methods doesn't show that they're right.", "quantities": [{"quantity": "the specific resistance at 300 K, in fΩ m²", "methods_and_checks": [{"for": ["Mo (bcc)", "Nb (bcc)"], "about": "Landauer transmission from plane-wave DFT, in r²SCAN, PBEsol and LAK (the meta-GGA of Lebeda, Aschebrock and Kümmel), across one flat, ordered boundary that r²SCAN relaxed from potentials' proposals. The resistance leaves out the perfect crystals' ballistic one. This method missed its lab check. As a share of what measured polycrystals show for each boundary crossed, which is itself uncertain by up to twofold, the median resistance of clean coincidence boundaries was about 90% in Al, 20% in Cu and 20% in Ni. Against less certain measurements it was about 50% in Au and 80% in Mo. Aluminium's coherent twin resisted 9 times as much as in its one measurement, in each of two programs. Earlier studies by this method missed too, as real boundaries in bulk metals resisted more than the calculated ones."}, {"for": ["Ta (bcc)", "W (bcc)"], "about": "Landauer transmission from plane-wave DFT, in r²SCAN, PBEsol, LAK (the meta-GGA of Lebeda, Aschebrock and Kümmel) and PBEsol+SOC (with spin–orbit coupling), across one flat, ordered boundary that r²SCAN relaxed from potentials' proposals. The resistance leaves out the perfect crystals' ballistic one. This method missed its lab check. As a share of what measured polycrystals show for each boundary crossed, which is itself uncertain by up to twofold, the median resistance of clean coincidence boundaries was about 90% in Al, 20% in Cu and 20% in Ni. Against less certain measurements it was about 50% in Au and 80% in Mo. Aluminium's coherent twin resisted 9 times as much as in its one measurement, in each of two programs. Earlier studies by this method missed too, as real boundaries in bulk metals resisted more than the calculated ones."}], "members": [{"member": "Mo (bcc)", "r²SCAN": 0.604, "PBEsol": 0.582, "LAK": 0.63}, {"member": "Nb (bcc)", "r²SCAN": 0.539, "PBEsol": 0.523, "LAK": 0.558}, {"member": "Ta (bcc)", "r²SCAN": 0.571, "PBEsol": 0.544, "LAK": 0.599, "PBEsol+SOC": 0.555}, {"member": "W (bcc)", "r²SCAN": 0.958, "PBEsol": 0.901, "LAK": 1.06, "PBEsol+SOC": 1.09}], "agreement": {"margin": 0.02, "all methods": {"on_each_member's_sign": {"agree": 4, "disagree": 0}, "on_each_pair's_order": {"agree": 6, "disagree": 0}}, "PBEsol against r²SCAN": {"on_each_member's_sign": {"agree": 4, "disagree": 0}, "on_each_pair's_order": {"agree": 6, "disagree": 0}, "mean_difference": -0.0305, "mean_absolute_difference_as_percent_of_the_mean_size": 4.6, "mean_absolute_difference_in_changes_between_members_as_percent_of_their_mean_size": 9.9}, "LAK against r²SCAN": {"on_each_member's_sign": {"agree": 4, "disagree": 0}, "on_each_pair's_order": {"agree": 6, "disagree": 0}, "mean_difference": 0.0438, "mean_absolute_difference_as_percent_of_the_mean_size": 6.5, "mean_absolute_difference_in_changes_between_members_as_percent_of_their_mean_size": 19.5}, "PBEsol+SOC against r²SCAN": {"on_each_member's_sign": {"agree": 2, "disagree": 0}, "on_each_pair's_order": {"agree": 1, "disagree": 0}, "mean_difference": 0.058, "mean_absolute_difference_as_percent_of_the_mean_size": 9.7, "mean_absolute_difference_in_changes_between_members_as_percent_of_their_mean_size": 38.2}}}]}